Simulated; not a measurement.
{"material": "GaN with Mg on 16.7% of the cation sites and Si on 16.7% of the cation sites, as a (0001) film at 0% biaxial strain", "series": ["GaN with 8 Mg on cation sites and 8 X on cation sites, in a cell of 48 formula units, as a film at 0% strain: the element X changes", "GaN with n Mg on cation sites and n Si on cation sites, in a cell of 48 formula units, as a film at 0% strain: the number n changes", "GaN with 8 X on cation sites and 8 Si on cation sites, in a cell of 48 formula units, as a film at 0% strain: the element X changes", "GaN with 8 Mg on cation sites and 8 Si on cation sites, in a cell of 48 formula units, as a film: the strain changes"], "method": "Plane-wave PAW DFT in our DFT code, with static nuclei, in a neutral periodic cell of 48 formula units, Ga32Mg8Si8N48. Structures were searched with the learned potential PET-MAD, which also proposed the steps, and relaxed on r²SCAN+rVV10's forces at the k-point (¼, ¼, ¼). Values in r²SCAN, PBEsol and LDA are each relaxed again in that functional, on its own lattice, and HSE06's are single points on the r²SCAN+rVV10 structures. Energies, gaps and charges are taken on four k-points that include Γ, after a search for lower electronic states, which also tries spin in the main method, and in the others if the gap is narrow. A gap is between the last filled and the first empty level there, a defect's included. The smooth cutoff is centred at 570 eV, or 510 eV in HSE06. The film is a bulk cell with no surfaces, whose plane is held at this strain from the same composition's stress-free wurtzite phase (positive is tensile). Its height is free. The cations are in one fixed quasi-random arrangement. Coordinations are Hoppe's effective ones, with their weighted bond lengths. The layered structure is the wurtzite's own cell, relaxed with each column's mean buckling held at zero, so it needn't be a minimum. Two cells' levels are lined up by the mean electrostatic potential at their N atoms. There is no vibrational, surface or interface energy.", "known_errors": ["The checks against measurements give mean differences, for r²SCAN+rVV10 unless another method is named. Our marks were set beforehand. A value's is in brackets, and changes between compositions or stresses have to be within 50% of their size, with 80% going the right way.", "The lattice constant a, against AlScN and GaScN films: 0.8% off on 13 values (mark 1%); the changes are 31% off; 9 of 9 go the right way. This met our marks.", "The ratio c/a, against AlScN, AlBN, GaScN and ZnMgO films: 0.9% off on 20 values (mark 1.5%); the changes are 33% off; 12 of 12 go the right way. This met our marks.", "The HSE06 gap, against AlScN, AlBN, AlYN and ZnMgO films: 12% off on 13 values (mark 10%); the changes are 39% off; 7 of 8 go the right way. This missed our marks.", "The dopant's share past which rock salt is lower than wurtzite, against where it first appears in films: 33% off on 4 values (mark 25%). This missed our marks. It's 49% against 35 to 40% in AlScN, 37% against 58% in ZnMgO, and 19% against 30% in AlCrN.", "Other dopants weren't checked, nor the effects of vacancies or strain.", "VASP's r²SCAN+rVV10 differs by 1% on 7 energies (of 339 meV per formula unit on average).", "In undoped crystals, on 33 energies (of 350 meV per formula unit on average), the differences from the RPA are 3% for r²SCAN+rVV10, 5% for r²SCAN, 9% for PBEsol, 6% for LDA and 4% for HSE06.", "A doped cell's stress-free phases are searched twice, the second time harder. So a lower form may remain.", "Another quasi-random arrangement of the dopants changed 36 energies between phases by 5% on average, and 27 meV per formula unit at most."], "energy_over_the_wurtzite_phase_meV_per_formula_unit": {"layered hexagonal (held flat)": {"r²SCAN+rVV10": 526.5, "r²SCAN": 522.5, "PBEsol": 498.3, "LDA": 517.2, "HSE06": 530.6, "methods_agree_on_the_sign": "yes"}}, "lowest_of_these": {"r²SCAN+rVV10": "wurtzite", "r²SCAN": "wurtzite", "PBEsol": "wurtzite", "LDA": "wurtzite", "HSE06": "wurtzite"}, "changes": {"from": "GaN with Mg on 16.7% of the cation sites and Si on 16.7% of the cation sites, stress-free", "the layered hexagonal (held flat) phase's energy over the wurtzite phase's, in meV per formula unit": {"r²SCAN+rVV10": 101.8, "r²SCAN": 89.5, "PBEsol": 104.0, "LDA": 112.4, "HSE06": 102.0, "methods_agree_on_the_sign": "yes"}, "the wurtzite phase's gap, in eV": {"r²SCAN+rVV10": 0.0, "r²SCAN": 0.01, "PBEsol": 0.0, "LDA": 0.0, "HSE06": 0.0, "methods_agree_on_the_sign": "too close to tell"}, "the wurtzite phase's last filled and first empty levels, in eV": {"HSE06": [0.0, 0.0]}}, "phases": {"wurtzite": {"search": "PET-MAD relaxed 17 starts, of which 17 kept this phase, and r²SCAN+rVV10 refined 1.", "r²SCAN+rVV10": {"a_A": 3.165, "c_A": 5.125, "c_over_a": 1.619, "mean_u": 0.3781, "least_and_most_buckling_of_a_column_A": [0.52, 0.77], "volume_per_cation_site_A3": 22.23, "by_element": {"Ga": {"coordination": 3.9, "bond_A": 1.938, "bader_charge_e": 1.66}, "Mg": {"coordination": 3.9, "bond_A": 2.033, "bader_charge_e": 1.7}, "Si": {"coordination": 3.9, "bond_A": 1.773, "bader_charge_e": 3.14}, "N": {"coordination": 3.7, "bond_A": 1.904, "bader_charge_e": -1.91}}, "mean_stress_in_the_plane_GPa": 0.0}, "r²SCAN": {"a_A": 3.171, "c_A": 5.134}, "PBEsol": {"a_A": 3.172, "c_A": 5.138}, "LDA": {"a_A": 3.143, "c_A": 5.093}, "gap_eV": {"r²SCAN+rVV10": 2.13, "r²SCAN": 2.13, "PBEsol": 1.62, "LDA": 1.84, "HSE06": 3.03}}, "layered hexagonal (held flat)": {"r²SCAN+rVV10": {"a_A": 3.165, "c_A": 4.919, "c_over_a": 1.554, "mean_u": 0.5, "least_and_most_buckling_of_a_column_A": [0.0, 0.0], "volume_per_cation_site_A3": 21.33, "by_element": {"Ga": {"coordination": 3.2, "bond_A": 1.856, "bader_charge_e": 1.69}, "Mg": {"coordination": 3.7, "bond_A": 1.98, "bader_charge_e": 1.7}, "Si": {"coordination": 3.4, "bond_A": 1.724, "bader_charge_e": 3.14}, "N": {"coordination": 3.2, "bond_A": 1.835, "bader_charge_e": -1.94}}, "mean_stress_in_the_plane_GPa": -18.4}, "r²SCAN": {"a_A": 3.171, "c_A": 4.974}, "PBEsol": {"a_A": 3.172, "c_A": 4.909}, "LDA": {"a_A": 3.143, "c_A": 4.855}, "gap_eV": {"r²SCAN+rVV10": 2.13, "r²SCAN": 2.09, "PBEsol": 1.61, "LDA": 1.85, "HSE06": 2.97}, "last_filled_and_first_empty_levels'_shifts_from_the_wurtzite_phase_eV": {"HSE06": [0.22, 0.16]}}}, "r²SCAN+rVV10_structure_of_the_wurtzite_phase": {"cell_A": [[9.494, 0.0, 0.0], [0.0, 10.963, 0.0], [0.0, 0.0, 10.249]], "fractional_positions": {"Ga": "0.9984 0.9927 0.9995; 0.1710 0.2486 0.0018; 0.0031 0.1653 0.2504; 0.0028 0.9965 0.5023; 0.1715 0.2511 0.5031; 0.0025 0.1660 0.7499; 0.1670 0.4174 0.7448; 0.9944 0.6661 0.2474; 0.1695 0.9159 0.2499; 0.0049 0.5005 0.5008; 0.0015 0.6666 0.7482; 0.1675 0.9111 0.7494; 0.3317 0.1637 0.2479; 0.4966 0.4195 0.2519; 0.4963 0.2498 0.5043; 0.3310 0.5025 0.0027; 0.4987 0.7480 0.9960; 0.5028 0.9209 0.2519; 0.5049 0.7540 0.5006; 0.5002 0.9137 0.7536; 0.8360 0.2523 0.9992; 0.6653 0.1695 0.2493; 0.6650 0.0029 0.5032; 0.8355 0.2478 0.5005; 0.6621 0.1715 0.7503; 0.8351 0.4172 0.7475; 0.6672 0.4985 0.0001; 0.8273 0.9182 0.2532; 0.6658 0.4999 0.5008; 0.8341 0.7530 0.5028; 0.6671 0.6656 0.7499; 0.8338 0.9201 0.7539", "Mg": "0.1657 0.4155 0.2479; 0.3337 0.9981 0.9914; 0.3335 0.9982 0.5041; 0.3371 0.1662 0.7517; 0.4994 0.4184 0.7476; 0.3329 0.6701 0.7439; 0.6648 0.0050 0.9953; 0.8288 0.7508 0.9971", "Si": "0.0013 0.5001 0.0005; 0.1703 0.7417 0.9996; 0.1601 0.7485 0.4968; 0.4980 0.2569 0.0019; 0.3355 0.6622 0.2499; 0.3263 0.4984 0.5022; 0.8342 0.4196 0.2479; 0.6679 0.6645 0.2552", "N": "0.9986 0.9949 0.1911; 0.1654 0.2440 0.1872; 0.0029 0.1654 0.4388; 0.1765 0.4248 0.4446; 0.0031 0.9996 0.6893; 0.1607 0.2542 0.6899; 0.0027 0.1649 0.9414; 0.1539 0.4236 0.9469; 0.9800 0.4984 0.1765; 0.1796 0.7372 0.1805; 0.0093 0.6694 0.4369; 0.1605 0.8947 0.4369; 0.9992 0.5016 0.6877; 0.1570 0.7484 0.6651; 0.0194 0.6538 0.9501; 0.1573 0.8888 0.9436; 0.3339 0.9951 0.1934; 0.5011 0.2569 0.1792; 0.3337 0.1734 0.4340; 0.4848 0.4305 0.4408; 0.3311 0.9906 0.7011; 0.5061 0.2505 0.6836; 0.3488 0.1839 0.9514; 0.4973 0.4117 0.9552; 0.3385 0.5152 0.1931; 0.5013 0.7309 0.2035; 0.3163 0.6610 0.4294; 0.5081 0.9128 0.4364; 0.3262 0.5009 0.6685; 0.5098 0.7491 0.6819; 0.3206 0.6684 0.9463; 0.5027 0.9057 0.9390; 0.6677 0.0047 0.1938; 0.8329 0.2680 0.1924; 0.6668 0.1728 0.4363; 0.8383 0.4198 0.4208; 0.6681 0.0033 0.6917; 0.8355 0.2512 0.6896; 0.6555 0.1909 0.9447; 0.8488 0.4265 0.9423; 0.6789 0.5056 0.2013; 0.8163 0.7429 0.2011; 0.6690 0.6640 0.4264; 0.8337 0.9176 0.4422; 0.6772 0.5027 0.6837; 0.8359 0.7501 0.6913; 0.6574 0.6570 0.9380; 0.8376 0.9203 0.9361"}}, "run_times": ["one phase's search with PET-MAD, and its r²SCAN+rVV10 relaxations in our DFT code, 2 runs (96 atoms): 163 to 224 s each on 8 vCPUs (AMD EPYC).", "one phase's r²SCAN+rVV10 relaxations in our DFT code as a clamped film, with starts and steps from PET-MAD (96 atoms): 95 s on 8 vCPUs (AMD EPYC).", "one route's r²SCAN+rVV10 relaxations and elastic bands in our DFT code, with starts and steps from PET-MAD (96 atoms): 903 s on 8 vCPUs (AMD EPYC 9755).", "r²SCAN+rVV10 single points in our DFT code, with a search for lower electronic states and Bader charges (96 atoms): 423 s on 8 vCPUs (AMD EPYC 9755).", "the phases, bands and saddle relaxed again in r²SCAN, in our DFT code, with steps from PET-MAD (96 atoms): 852 s on 8 vCPUs (AMD EPYC 9755).", "r²SCAN single points in our DFT code, with a search for lower electronic states (96 atoms): 128 s on 8 vCPUs (AMD EPYC 9755).", "the phases, bands and saddle relaxed again in PBEsol, in our DFT code, with steps from PET-MAD (96 atoms): 636 s on 8 vCPUs (AMD EPYC 9755).", "PBEsol single points in our DFT code, with a search for lower electronic states (96 atoms): 73 s on 8 vCPUs (AMD EPYC 9755).", "the phases, bands and saddle relaxed again in LDA, in our DFT code, with steps from PET-MAD (96 atoms): 661 s on 8 vCPUs (AMD EPYC 9755).", "LDA single points in our DFT code, with a search for lower electronic states (96 atoms): 63 s on 8 vCPUs (AMD EPYC 9755).", "HSE06 single points in our DFT code, with a search for lower electronic states (96 atoms): 30 s on one H100."]}